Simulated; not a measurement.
{"formula": "La6Al2SiS14", "space_group": "P3", "property": "Pockels effect", "method": {"name": "r²SCAN perturbation theory for χ⁽²⁾, the Raman tensors, the Born charges and the vibrations at Γ, in a clamped cell at 0 K and at low optical frequency", "program": "The DFT code, with our own scripts for combining those by Veithen, Gonze and Ghosez's formula", "known_error": "In our tests on ten bulk crystals with gaps over 1.5 eV in r²SCAN, a main entry was typically 16% from the measured one and 0.6 to 1.3 times it, but three or four times off against films of AlN and GaN, and other entries were rougher."}, "notes": ["r is in Voigt's notation, with x along a and z along c. Symmetry gives the entries that aren't listed, and all change sign in the inverted crystal.", "Each largest value is over all polarisations of the light and directions of the field. The field's sense, which isn't given, is the one that makes r positive, and its parts' signs follow that.", "A field E changes the refractive index n by −n³rE/2.", "The remaining notes are on the crystal's structure and ground state.", "The gap in r²SCAN is typically 20 to 30% too narrow, by our tests."], "structure": {"cell": {"a": 10.287, "c": 5.895}, "sites": [["La", "3d", 0.1009, 0.2999, 0], ["La", "3d", 0.46, 0.4311, 0.5121], ["Al", "1a", 0, 0, 0.5855], ["Al", "1b", "1/3", "2/3", 0.7407], ["Si", "1c", "2/3", "1/3", 0.0915], ["S", "1a", 0, 0, 0.2122], ["S", "1c", "2/3", "1/3", 0.7348], ["S", "3d", 0.1032, 0.5817, 0.9683], ["S", "3d", 0.1818, 0.4349, 0.5103], ["S", "3d", 0.2312, 0.1468, 0.73], ["S", "3d", 0.4487, 0.1903, 0.2288]], "relaxed_in": "r²SCAN", "starting_structure": "a guess, made by putting other elements into another crystal's structure, and relaxing or resizing it with learned potentials"}, "values": {"largest_r_pm_per_V": 1.16, "largest_n3r_pm_per_V": 17.1, "largest_n3r_over_the_permittivity_along_the_field_pm_per_V": 0.95, "of_the_largest_r": {"light_polarised": "along c", "field": "along c", "electrons_part_pm_per_V": -0.15, "ions_part_pm_per_V": 1.31, "clamped_permittivity_along_the_field": 18.0, "vibrations_that_give_most": [{"frequency_cm-1": 82, "part_pm_per_V": 0.87, "kinetic_energy": "65% on La and 28% on S"}, {"frequency_cm-1": 146, "part_pm_per_V": 0.6, "kinetic_energy": "46% on S and 45% on La"}]}, "r_pm_per_V": {"r33": -1.16, "r11": -0.54, "r22": -0.27, "r13": -0.08, "r41": 0.05, "r51": -0.03}, "electrons_parts_pm_per_V": {"r33": 0.15, "r11": -0.24, "r22": -0.12, "r13": -0.13, "r41": 0.0, "r51": -0.14}, "ions_parts_pm_per_V": {"r33": -1.31, "r11": -0.3, "r22": -0.15, "r13": 0.05, "r41": 0.05, "r51": 0.11}, "refractive_indices_for_light_polarised": {"across c": 2.501, "along c": 2.448}}, "ground_state": {"method": "r²SCAN", "program": "dft", "energy_above_hull_meV_per_atom": 0, "magnetic_order": "none"}, "notes_on_the_results": {"notes": ["The electrons' response keeps r²SCAN's own gap, which is about 2.4 eV on its k-mesh, though a mesh can miss the band edges. The cell is clamped, as above its acoustic resonances, so the part that a piezoelectric strain adds is left out.", "The product n³r is largest for about the same light and field as r.", "The ratio of n³r to the clamped permittivity along the field is largest for about the same light and field as r."]}, "run_times": {"this_property": ["r²SCAN DFPT Raman tensors and χ⁽²⁾ with their ground state (23 atoms, 36 k-points, further k-points of its own for the field's response): 3.0 min on 16 vCPUs (AMD EPYC).", "r²SCAN DFPT Γ-point phonons, permittivity and Born charges with their ground state (23 atoms, 36 k-points, further k-points of its own for the field's response): 1.9 min on 16 vCPUs (AMD EPYC).", "Together these used 77 vCPU-minutes."]}}